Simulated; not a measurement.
{"reaction": "[Ce(H₂O)₉]⁴⁺ + H₂PO₄⁻ ⇌ [Ce(H₂PO₄)(H₂O)₈]³⁺ + H₂O", "what": "Binding of H₂PO₄⁻, to give Ce(IV) with 1 × phosphate, at a net charge of +3", "ligand": {"name": "phosphate", "as_a_neutral_molecule": "H₃PO₄", "SMILES_without_its_movable_protons,_and_with_its_donors_numbered": "[O-:1]P([O-:2])([O-:3])=[O:4]"}, "about": "An equilibrium in water at 25 °C and infinite dilution, of the sort that decides what wet etches, cleans and polishes dissolve and keep in solution. A complex here has one central atom, and is given in its lowest form found, with whatever number of bound waters that has. Ions and ligands are crossed to fill series, so many of these species would really precipitate, polymerise or react further, or form too slowly to be seen, and none of that is considered.", "series": ["Binding of H₂PO₄⁻, to give M(IV) with 1 × phosphate, at a net charge of +3", "Binding of L, with a charge of −1, to give Ce(IV) with 1 × L, at a net charge of +3", "Binding of H₂PO₄⁻, to give Ce(IV) with n × phosphate, at a net charge of +4 − n"], "method": {"solvent": "There are two models of the water, both inside a continuum. The fuller one gives each solute 12 explicit outer waters, beyond any that are bound to its centre. The other has no outer waters. The continuum has no hydrogen bonds, and hydrates small or highly charged ions too weakly, so without outer waters a reaction that neutralises charge is often too favourable by many powers of ten.", "structures": "The learned potential OrbMol-v2, with a cheap continuum and corrections from DFT, searched the number of bound waters, the donors, the protons' places, the shape and the conformation. The lowest forms were then relaxed in B3LYP-D4 by PySCF, in C-PCM water with SMD's radii, with def2-SVP on H to F, def2-TZVP on heavier atoms (less the main groups' f functions), and diffuse functions on N, chalcogens and halogens. They were ranked by their free energy in ωB97M-V, the main method, less 8 kJ/mol for each bound water, which is our estimate of its gain from outer waters. The lowest was given outer waters, as were any close second and any likely form with one or two more bound waters, which may last only among outer ones. The lowest of those was then taken, by that method and the potential's vibrations, or by DFT's own where those were in doubt. It's used in every method. The model with no outer waters uses the form from which that cluster was begun, which needn't be its own lowest. Except under its clusters, a species is described below as it is with no outer waters.", "outer_waters": "The learned potential searched about 250 arrangements of the outer waters on that form, and B3LYP-D4 relaxed the whole of the likeliest cluster in which the solute keeps its protons and ligands. Its vibrations are from one-sided differences of DFT's forces, less the potential's estimate of their anharmonic error. A solute X has the chemical potential of X(H₂O)₁₂, less that of (H₂O)₁₂ at a twelfth of the liquid's concentration. One minimum so stands for the liquid's many arrangements. Bound waters may come off as it relaxes, which leaves more than 12 outer ones, and those further ones are subtracted at water's own chemical potential. The solute's conformation isn't searched again among the waters, so it may keep an inner hydrogen bond that they would really open. A free ligand, or an ion with only water's ligands, usually has the mean of two or three independent searches. Any CCSD(T) value with outer waters is ωB97M-V's, plus what CCSD(T) changes in the reaction without them, in which each proton is for this counted as H₃O⁺ less H₂O. There is none if a species has another form among the waters.", "free_energies": "All methods share the terms for nuclear motion: a rigid rotor with B3LYP-D4's unscaled harmonic vibrations, from differences of its forces, with Grimme's free-rotor entropy for modes under about 100 cm⁻¹. Small imaginary wavenumbers, which waters' nearly free turns often give, count as real. The terms include the spin's multiplicity and the symmetry number, which for a complex and its clusters is that of its donors on the nearest ideal polyhedron, halved if it's chiral and its ligand isn't. A linear complex has the whole molecule's, if that is larger. Other forms, conformers and orbital degeneracy aren't counted. Solutes are at 1 mol/L, and water is the pure liquid.", "stand_ins": "So it searched again, with a closed-shell element standing in for the centre, for the outer waters of [Ce(H₂O)₉]⁴⁺, and for the forms and outer waters of [Ce(H₂PO₄)(H₂O)₈]³⁺. DFT relaxed both results with the real element, and the second was taken if it was clearly lower or a new form.", "energies": "Final energies are single points by PySCF, in the def2-TZVPD basis with density fitting, in SMD's continuum of water at 25 °C, with SMD18's radii for Br and I and at least 2 Å for each metal. Elements past Kr have def2's scalar-relativistic core potentials, and there is no other relativity, no spin–orbit coupling and no counterpoise correction. The second continuum is C-PCM, with 1.2 times the van der Waals radii (1.32 Å for H, and at least 2.4 Å for metals) and no surface tensions. The values in a vacuum are on the same structures. There most ions with two or more negative charges don't bind their last electrons, which only the basis holds in. Ce has def2-TZVP, with no diffuse functions.", "water": "With outer waters, a water molecule's chemical potential is the step from (H₂O)₁₂ to (H₂O)₁₃, by the means of about 16 searches of each. Without them, it's that of one molecule in the continuum, at 55.34 mol/L.", "properties": "Charges, spins and Wiberg's bond orders are of ωB97M-V's orbitals in SMD, in intrinsic atomic orbitals that are built on the free atoms' Hartree–Fock orbitals. The frontier levels are that calculation's too, where the lowest empty one is often a diffuse state, and the dipole is about the centre of mass.", "tests": "Of 464 species that were searched again with twice the starts, 13 came out over 14 kJ/mol lower with outer waters, which is 2.5 powers of ten in a constant, and 13 as much higher. The largest fall was 25 kJ/mol. Of 925 searches of outer waters on ions that had several, 1 ended over 25 kJ/mol above their middle one, or the lower of two. Such a stray is left out, but wouldn't be noticed in a complex with a ligand, which nearly always has only one. In 189 reactions with no outer waters, ωB97M-V/def2-QZVPPD was 2.9 kJ/mol from the main method on average (4.2% of their free energies' mean size). In 189 reactions with no outer waters, ωB97M-V by Psi4 was 0.9 kJ/mol from the main method on average (1.3% of their free energies' mean size).", "runs": "The runs below include those on rival forms, whose warnings needn't apply to the forms that are used."}, "results": [{"model": "with 12 outer waters", "equation": "[Ce(H₂O)₉]⁴⁺ + H₂PO₄⁻ ⇌ [Ce(H₂PO₄)(H₂O)₈]³⁺ + H₂O", "known_error": "Against 553 binding constants that were measured, or follow from measured constants, ωB97M-V's values with 12 outer waters were 2.5 powers of ten off on average (50% of their mean size), with a mean error of +1.8. The other methods' average misses were: PBE0-D3(BJ) 3.3, r²SCAN-D4 2.9, CCSD(T) 2.5 (on 131). Between like-charged cases that differ only in the ion or the ligand, the 2741 changes were off by 67% of their measured mean size, and 92% of the 1754 of a power of ten or more had the right sign. Within one oxidation state, the 2708 changes were off by 67% of their measured mean size, and 92% of the 1736 of a power of ten or more had the right sign. The check of ωB97M-V, whose marks were 2 powers of ten, 50% and 85%, was missed. For the 270 with a ligand that we class, like this one, as binding by one donor, the mean error was +0.3, with a standard deviation of 1.9. For the 3 with this case's charges, the mean error was +0.4. For the 30 with this ligand, the mean error was −0.5, with a standard deviation of 2.0. Too few have this ion to give an error for those.", "scatter": "Independent searches of one solute's outer waters scatter by about 6 kJ/mol, which here is a standard deviation of about 1.4 in the value.", "log₁₀ K of binding": {"ωB97M-V": 0.9, "PBE0-D3(BJ)": 2.8, "r²SCAN-D4": 1.3}, "agreement": "The 3 methods agree in sign, and span 1.9. They share the structures and the model of the water, whose errors aren't in that spread."}, {"model": "with no outer waters", "equation": "[Ce(H₂O)₉]⁴⁺ + H₂PO₄⁻ ⇌ [Ce(H₂PO₄)(H₂O)₈]³⁺ + H₂O", "known_error": "Against 553 binding constants that were measured, or follow from measured constants, ωB97M-V's values with no outer waters were 9.3 powers of ten off on average (185% of their mean size), with a mean error of +9.3. The other methods' average misses were: PBE0-D3(BJ) 10.0, r²SCAN-D4 10.1, LC-ωPBE-D3(BJ) 10.4, CCSD(T) 9.1 (on 188). Between like-charged cases that differ only in the ion or the ligand, the 2741 changes were off by 121% of their measured mean size, and 93% of the 1754 of a power of ten or more had the right sign. Within one oxidation state, the 2708 changes were off by 120% of their measured mean size, and 93% of the 1736 of a power of ten or more had the right sign. The check of ωB97M-V, whose marks were 2 powers of ten, 50% and 85%, was missed. For the 270 with a ligand that we class, like this one, as binding by one donor, the mean error was +6.9, with a standard deviation of 5.1. For the 3 with this case's charges, the mean error was +13.9. For the 30 with this ligand, the mean error was +6.5, with a standard deviation of 3.8. Too few have this ion to give an error for those.", "log₁₀ K of binding": {"ωB97M-V": 11.5, "PBE0-D3(BJ)": 12.6, "r²SCAN-D4": 12.6, "LC-ωPBE-D3(BJ)": 12.0}, "agreement": "The 4 methods agree in sign, and span 1.1, or 10% of ωB97M-V's value. They share the structures and the model of the water, whose errors aren't in that spread.", "in_another_continuum": {"ωB97M-V in C-PCM": 22.8}}], "free_energy's_parts_kJ_per_mol": {"ωB97M-V energy in a vacuum": -1657.1, "ωB97M-V SMD solvation": 1565.6, "B3LYP-D4 nuclear motion, with spin and symmetry": 25.6, "total with no outer waters": -65.9, "ωB97M-V change to the model with outer waters": 60.5, "total with 12 outer waters": -5.4}, "species": [{"species": "[Ce(H₂O)₉]⁴⁺", "spin": "singlet", "coordination_number": 9, "shape": "tricapped trigonal prismatic", "bonds_to_the_centre": [{"donor": "H₂O", "B3LYP-D4_lengths_Å": [2.429, 2.435, 2.435, 2.436, 2.44, 2.449, 2.452, 2.456, 2.459], "ωB97M-V_bond_orders": [0.47, 0.47, 0.47, 0.47, 0.46, 0.46, 0.44, 0.44, 0.44]}], "ωB97M-V_charges_e": {"Ce": 1.57, "H₂O, on average": 0.27}, "most_positive_proton": {"on": "O", "ωB97M-V_charge_e": 0.445, "B3LYP-D4_bond_length_Å": 0.973}, "ωB97M-V_levels_eV": {"highest filled": -12.824, "lowest empty": -3.709}, "ωB97M-V_dipole_D": 1.84, "ωB97M-V_SMD_solvation_energy_kJ_per_mol": -3161.9, "B3LYP-D4_zero_point_energy_kJ_per_mol": 577.0, "symmetry_number": 6, "searched": {"relaxations by the learned potential": 264, "constitutions ranked by DFT": 10, "forms that DFT began to relax": 6}, "other_forms": [{"form": "[Ce(H₂O)₈]⁴⁺", "spin": "singlet", "shape": "square antiprismatic", "donors": {"H₂O": 8}, "free_energy_above_it_with_no_outer_waters_kJ_per_mol": {"ωB97M-V": 5.7, "PBE0-D3(BJ)": -0.1, "r²SCAN-D4": 8.8, "LC-ωPBE-D3(BJ)": -2.1}}], "forms_compared_with_outer_waters": {"about": "Each is from its own search, and as DFT left it. Their free energies are by ωB97M-V and the learned potential's vibrations, and are unsure by about 10 kJ/mol. ", "forms": [{"form": "[Ce(H₂O)₉]⁴⁺", "spin": "singlet", "shape": "tricapped trigonal prismatic", "donors": {"H₂O": 9}, "free_energy_kJ_per_mol": 0}, {"form": "[Ce(H₂O)₈]⁴⁺", "spin": "singlet", "shape": "square antiprismatic", "donors": {"H₂O": 8}, "free_energy_kJ_per_mol": 7}]}, "its_clusters_with_outer_waters": [{"hydrogen_bonds_given_to_the_outer_waters": 18, "hydrogen_bonds_taken_from_them": 1, "ωB97M-V_charge_on_them_e": 1.22, "B3LYP-D4_bonds_to_the_centre_Å": {"H₂O": [2.387, 2.39, 2.406, 2.432, 2.459, 2.478, 2.481, 2.488, 2.496]}, "ωB97M-V_chemical_potential_less_that_with_no_outer_waters_kJ_per_mol": -79.1}, {"hydrogen_bonds_given_to_the_outer_waters": 18, "hydrogen_bonds_taken_from_them": 1, "ωB97M-V_charge_on_them_e": 1.19, "B3LYP-D4_bonds_to_the_centre_Å": {"H₂O": [2.365, 2.428, 2.446, 2.448, 2.453, 2.468, 2.47, 2.48, 2.505]}, "ωB97M-V_chemical_potential_less_that_with_no_outer_waters_kJ_per_mol": -78.7}]}, {"species": "H₂PO₄⁻", "spin": "singlet", "the_ligands'_movable_protons_are_on": {"phosphoryl O": 2}, "most_positive_proton": {"on": "O", "ωB97M-V_charge_e": 0.425, "B3LYP-D4_bond_length_Å": 0.972}, "ωB97M-V_most_negative_donor's_charge_e": -1.15, "ωB97M-V_levels_eV": {"highest filled": -10.237, "lowest empty": 0.925}, "ωB97M-V_dipole_D": 7.3, "ωB97M-V_SMD_solvation_energy_kJ_per_mol": -314.3, "B3LYP-D4_zero_point_energy_kJ_per_mol": 95.9, "symmetry_number": 1, "searched": {"relaxations by the learned potential": 176, "constitutions ranked by DFT": 1, "forms that DFT began to relax": 2}, "its_clusters_with_outer_waters": [{"hydrogen_bonds_given_to_the_outer_waters": 2, "hydrogen_bonds_taken_from_them": 7, "ωB97M-V_charge_on_them_e": -0.21, "ωB97M-V_chemical_potential_less_that_with_no_outer_waters_kJ_per_mol": -25.5}, {"hydrogen_bonds_given_to_the_outer_waters": 2, "hydrogen_bonds_taken_from_them": 8, "ωB97M-V_charge_on_them_e": -0.24, "ωB97M-V_chemical_potential_less_that_with_no_outer_waters_kJ_per_mol": -30.9}, {"hydrogen_bonds_given_to_the_outer_waters": 2, "hydrogen_bonds_taken_from_them": 6, "ωB97M-V_charge_on_them_e": -0.21, "ωB97M-V_chemical_potential_less_that_with_no_outer_waters_kJ_per_mol": -27.9}]}, {"species": "[Ce(H₂PO₄)(H₂O)₈]³⁺", "spin": "singlet", "coordination_number": 9, "shape": "tricapped trigonal prismatic", "bonds_to_the_centre": [{"donor": "phosphoryl O of H₂PO₄", "B3LYP-D4_lengths_Å": [2.204], "ωB97M-V_bond_orders": [0.88]}, {"donor": "H₂O", "B3LYP-D4_lengths_Å": [2.453, 2.453, 2.467, 2.489, 2.491, 2.495, 2.5, 2.524], "ωB97M-V_bond_orders": [0.44, 0.46, 0.42, 0.4, 0.4, 0.41, 0.4, 0.38]}], "ωB97M-V_charges_e": {"Ce": 1.5, "H₂PO₄": -0.34, "H₂O, on average": 0.23}, "the_ligands'_movable_protons_are_on": {"phosphoryl O": 2}, "most_positive_proton": {"on": "O", "ωB97M-V_charge_e": 0.448, "B3LYP-D4_bond_length_Å": 0.974}, "ωB97M-V_levels_eV": {"highest filled": -11.422, "lowest empty": -3.204}, "ωB97M-V_dipole_D": 24.53, "ωB97M-V_SMD_solvation_energy_kJ_per_mol": -1879.8, "B3LYP-D4_zero_point_energy_kJ_per_mol": 616.9, "symmetry_number": 1, "searched": {"relaxations by the learned potential": 880, "constitutions ranked by DFT": 86, "forms that DFT began to relax": 21}, "other_forms": [{"form": "[Ce(H₃PO₄)(OH)(H₂O)₆]³⁺", "spin": "singlet", "shape": "square antiprismatic", "donors": {"phosphoryl O of H₃PO₄": 1, "H₂O": 6, "OH": 1}, "the_ligands'_movable_protons_are_on": {"phosphoryl O": 3}, "free_energy_above_it_with_no_outer_waters_kJ_per_mol": {"ωB97M-V": -2.8, "PBE0-D3(BJ)": -9.6, "r²SCAN-D4": 3.1, "LC-ωPBE-D3(BJ)": -18.5}}, {"form": "[Ce(H₂PO₄)(H₂O)₇]³⁺", "spin": "singlet", "shape": "square antiprismatic", "donors": {"phosphoryl O of H₂PO₄": 1, "H₂O": 7}, "the_ligands'_movable_protons_are_on": {"phosphoryl O": 2}, "free_energy_above_it_with_no_outer_waters_kJ_per_mol": {"ωB97M-V": -2.2, "PBE0-D3(BJ)": -9.1, "r²SCAN-D4": -1.4, "LC-ωPBE-D3(BJ)": -11.4}}], "B3LYP-D4_harmonic_wavenumbers_cm⁻¹": "34 42 52 72 88 93 103 115 117 126 129 134 146 153 155 160 168 172 179 183 192 202 212 217 218 228 235 238 257 258 260 269 276 281 306 324 345 358 374 377 387 401 415 419 421 463 473 493 503 524 550 561 564 574 576 685 696 809 853 909 968 1011 1035 1197 1540 1559 1570 1572 1574 1577 1578 1586 3299 3619 3726 3727 3730 3733 3736 3736 3738 3740 3780 3791 3811 3813 3816 3819 3820 3820", "B3LYP-D4_atoms_Å": "Ce 0.000 0.000 0.000; O -1.471 1.579 -0.452; P -2.900 2.041 -0.118; O -3.156 3.463 -0.755; O -3.777 0.984 -0.931; O -3.210 2.092 1.332; O -0.420 0.122 -2.486; O -0.087 -2.084 1.361; O 1.690 1.291 -1.222; O 0.732 1.951 1.360; O 2.204 -0.405 1.110; O -2.050 -1.340 -0.477; O -1.326 0.271 2.046; O 1.117 -1.784 -1.288; H -3.037 3.532 -1.720; H -4.740 1.038 -0.794; H -1.275 0.546 -2.666; H -0.439 -0.727 -2.957; H -0.809 -2.697 1.143; H 0.715 -2.625 1.447; H 1.640 1.176 -2.186; H 2.620 1.165 -0.969; H 1.678 2.173 1.354; H 0.475 1.885 2.295; H 2.223 -0.243 2.068; H 2.611 -1.276 0.974; H -1.925 -1.985 -1.193; H -2.803 -0.778 -0.751; H -1.679 -0.546 2.434; H -2.075 0.921 1.991; H 1.544 -2.492 -0.779; H 1.766 -1.499 -1.954", "forms_compared_with_outer_waters": {"about": "Each is from its own search, and as DFT left it. Their free energies are by ωB97M-V and the learned potential's vibrations, and are unsure by about 10 kJ/mol. ", "forms": [{"form": "[Ce(H₂PO₄)(H₂O)₈]³⁺", "spin": "singlet", "shape": "tricapped trigonal prismatic", "donors": {"phosphoryl O of H₂PO₄": 1, "H₂O": 8}, "the_ligands'_movable_protons_are_on": {"phosphoryl O": 2}, "free_energy_kJ_per_mol": 0}, {"form": "[Ce(H₃PO₄)(OH)(H₂O)₅]³⁺", "spin": "singlet", "shape": "capped octahedral", "donors": {"phosphoryl O of H₃PO₄": 1, "H₂O": 5, "OH": 1}, "the_ligands'_movable_protons_are_on": {"phosphoryl O": 3}, "free_energy_kJ_per_mol": 0}]}, "its_clusters_with_outer_waters": [{"hydrogen_bonds_given_to_the_outer_waters": 14, "hydrogen_bonds_taken_from_them": 3, "ωB97M-V_charge_on_them_e": 0.9, "B3LYP-D4_bonds_to_the_centre_Å": {"phosphoryl O of H₂PO₄": [2.162], "H₂O": [2.408, 2.46, 2.486, 2.491, 2.506, 2.513, 2.546, 2.587]}, "ωB97M-V_chemical_potential_less_that_with_no_outer_waters_kJ_per_mol": -55.5}], "the_first_cluster's_B3LYP-D4_atoms_Å": "Ce 0.000 0.000 0.000; O -1.815 1.151 -0.234; P -2.797 2.247 0.253; O -1.946 3.588 0.281; O -3.882 2.383 -0.881; O -3.394 1.994 1.585; O -0.744 0.099 -2.476; O 0.467 -2.150 1.283; O 1.283 1.678 -1.321; O 0.297 2.063 1.356; O 2.192 -0.011 1.118; O -1.693 -1.787 -0.504; O -1.249 -0.150 2.167; O 1.334 -1.458 -1.376; H -1.415 3.753 -0.564; H -3.464 2.316 -1.803; H -1.398 0.824 -2.660; H -0.008 0.260 -3.090; H 0.364 -2.951 0.719; H 1.387 -2.145 1.588; H 1.560 1.323 -2.202; H 2.094 2.123 -0.968; H 1.206 2.401 1.546; H -0.256 2.827 1.111; H 2.560 0.846 1.448; H 2.914 -0.440 0.592; H -1.266 -2.658 -0.711; H -2.260 -1.562 -1.259; H -1.798 -0.978 2.221; H -1.896 0.578 2.241; H 2.295 -1.505 -1.136; H 1.281 -1.636 -2.350; O -2.863 -2.308 1.992; H -2.613 -2.303 1.044; H -2.508 -3.140 2.342; O 1.299 -1.932 -4.035; H 0.342 -2.141 -4.182; H 1.806 -2.699 -4.341; O -3.392 2.377 -5.601; H -3.616 1.517 -5.992; H -2.764 2.772 -6.226; O -2.442 2.157 -3.052; H -1.782 2.867 -2.889; H -2.760 2.251 -3.985; O 3.890 -1.189 -0.602; H 4.258 -0.538 -1.253; H 4.566 -1.866 -0.452; O 2.058 0.668 -3.741; H 1.866 -0.260 -4.016; H 1.970 1.215 -4.537; O 2.914 2.498 1.767; H 3.438 2.837 2.508; H 3.375 2.743 0.929; O -0.498 3.741 -1.896; H 0.198 3.061 -1.723; H -0.035 4.558 -2.132; O 3.702 2.828 -0.776; H 3.821 3.684 -1.214; H 4.144 2.158 -1.354; O -1.398 -2.204 -3.949; H -1.930 -1.975 -4.727; H -1.370 -1.386 -3.406; O 4.479 0.765 -2.384; H 3.698 0.723 -2.987; H 5.263 0.761 -2.953; O -0.270 -4.064 -0.566; H -0.691 -4.913 -0.354; H 0.333 -4.247 -1.304"}], "run_times": ["a search by a learned potential (OrbMol-v2, with a cheap continuum), with single points by B3LYP-D4 in C-PCM water in PySCF, 3 runs (3 to 31 atoms): 18 to 509 s each on 8 vCPUs (AMD EPYC).", "relaxation of the likeliest forms by B3LYP-D4 in C-PCM water, in PySCF, 5 runs (29 to 35 atoms): 345 to 3,422 s each on 16 vCPUs (AMD EPYC, Intel Xeon).", "a search by a learned potential (OrbMol-v2, with a cheap continuum), with single points and forces by B3LYP-D4 in C-PCM water in PySCF (31 atoms): 611 s on 8 vCPUs (AMD EPYC).", "relaxation of the likeliest forms by B3LYP-D4 in C-PCM water, in PySCF, 2 runs (3 to 7 atoms): 17 to 50 s each on 4 vCPUs (AMD EPYC).", "vibrations by B3LYP-D4 in C-PCM water, in PySCF, 2 runs (3 to 7 atoms): 5 to 67 s each on 4 vCPUs (AMD EPYC).", "def2-TZVPD single points in PySCF, in four functionals in SMD water, and in ωB97M-V also in C-PCM and a vacuum, 4 runs (3 to 25 atoms): 11 to 1,342 s each on 4 vCPUs (AMD EPYC).", "def2-TZVPD single points in PySCF, in four functionals in SMD water, and in ωB97M-V also in C-PCM and a vacuum, 10 runs (26 to 35 atoms): 669 to 2,137 s each on 8 vCPUs (AMD EPYC).", "vibrations by B3LYP-D4 in C-PCM water, in PySCF, 2 runs (25 to 28 atoms): 1,240 to 1,379 s each on 16 vCPUs (AMD EPYC).", "a search of outer waters by a learned potential (OrbMol-v2, with a cheap continuum), 9 runs (43 to 68 atoms): 651 to 1,985 s each on 32 vCPUs (AMD EPYC, Intel Xeon).", "relaxation with outer waters by B3LYP-D4 in C-PCM water, in PySCF, 11 runs (61 to 68 atoms): 1,048 to 3,304 s each on 32 vCPUs (AMD EPYC, Intel Xeon).", "a search of outer waters by a learned potential (OrbMol-v2, with a cheap continuum), with a closed-shell stand-in for the centre, 6 runs (61 to 68 atoms): 1,114 to 2,478 s each on 32 vCPUs (AMD EPYC, Intel Xeon).", "relaxation with outer waters in PySCF, with no result as it ran out of memory: 476 s on 16 vCPUs (AMD EPYC).", "relaxation with outer waters by B3LYP-D4 in C-PCM water, in PySCF (64 atoms): 1,196 s on 60 vCPUs (AMD EPYC).", "def2-TZVPD single points in PySCF, in three functionals in SMD water, 5 runs (61 to 65 atoms): 1,288 to 2,180 s each on 32 vCPUs (AMD EPYC, Intel Xeon).", "vibrations with outer waters by B3LYP-D4 in C-PCM water, in PySCF, 16 runs (43 to 68 atoms): 1,238 to 9,435 s each on 32 vCPUs (AMD EPYC, Intel Xeon).", "relaxation with outer waters by B3LYP-D4 in C-PCM water, in PySCF, 3 runs (43 atoms): 320 to 361 s each on 16 vCPUs (AMD EPYC, Intel Xeon).", "def2-TZVPD single points in PySCF, in three functionals in SMD water, 3 runs (43 atoms): 411 to 801 s each on 16 vCPUs (AMD EPYC).", "a search by a learned potential (OrbMol-v2, with a cheap continuum), with single points by B3LYP-D4 in C-PCM water in PySCF (32 atoms): 783 s on 16 vCPUs (AMD EPYC).", "a search by a learned potential (OrbMol-v2, with a cheap continuum), with single points and forces by B3LYP-D4 in C-PCM water in PySCF, 2 runs (32 to 35 atoms): 991 to 1,322 s each on 16 vCPUs (AMD EPYC).", "a search by a learned potential (OrbMol-v2, with a cheap continuum and a closed-shell stand-in for the centre), with single points and forces by B3LYP-D4 in C-PCM water in PySCF (32 atoms): 1,721 s on 16 vCPUs (Intel Xeon).", "vibrations by B3LYP-D4 in C-PCM water, in PySCF, 3 runs (29 to 32 atoms): 1,083 to 1,882 s each on 32 vCPUs (AMD EPYC, Intel Xeon).", "def2-TZVPD single points in PySCF, in three functionals in SMD water (68 atoms): 1,740 s on 60 vCPUs (Intel Xeon)."]}